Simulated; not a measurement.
{"formula": "Bi12GeO20", "space_group": "I23", "property": "Seebeck coefficient against doping and temperature", "of": {"carriers": "holes"}, "method": {"name": "Boltzmann equation at a constant relaxation time, on HSE06's bands with spin–orbit coupling, as our own script fitted them to its levels and r²SCAN's", "program": "The DFT code and BoltzTraP2 26.3.1"}, "notes": ["BoltzTraP2 interpolated the bands from 55 k-points that symmetry leaves distinct, and misses further points near the edges by about 3 meV.", "Each mass is that of one parabolic band with as many holes and the same conductivity or Seebeck coefficient.", "While one sign of carrier conducts, the coefficient depends on how the relaxation time changes with energy, and not on its length. The second set of values has scattering in proportion to the density of states, which in doped crystals missed measurements by more, nearly always falling short, and sometimes had the wrong sign.", "Doping only moves the Fermi level in the static crystal's bands, which is crude at 10²¹ per cm³. Phonon drag and polarons are left out, and whether the crystal can be so doped or so heated isn't calculated.", "The remaining notes are on the crystal's structure and ground state.", "With spin–orbit coupling a gap in r²SCAN is usually too narrow, so it needn't be nearer the real one than the gap without."], "caution": "Some of these results are doubtful; see the notes after them.", "values": {"net_doping_per_cm3": [1e+18, 1e+19, 1e+20, 1e+21], "seebeck_coefficient_microvolt_per_K": {"300 K": [606, 408, 221, 77], "600 K": [710, 512, 316, 141], "900 K": [766, 568, 370, 182]}, "seebeck_coefficient_with_scattering_by_density_of_states_microvolt_per_K": {"300 K": [521, 325, 149, 13], "600 K": [630, 432, 238, 65], "900 K": [692, 494, 297, 113]}, "conductivity_over_relaxation_time_1e18_per_ohm_m_s": {"300 K": [0.019, 0.19, 1.9, 14], "600 K": [0.014, 0.14, 1.4, 11], "900 K": [0.01, 0.099, 0.98, 8.4]}, "fermi_level_below_the_valence_band_top_eV": {"300 K": [-0.11, -0.05, 0.01, 0.12], "600 K": [-0.3, -0.18, -0.06, 0.09], "900 K": [-0.52, -0.34, -0.16, 0.04]}, "conductivity_mass_in_electron_masses": {"300 K": [1.5, 1.5, 1.5, 2.0], "600 K": [2.0, 2.0, 2.1, 2.6], "900 K": [2.8, 2.8, 2.9, 3.4]}, "seebeck_mass_in_electron_masses": {"300 K": [2.4, 2.4, 2.5, 2.7], "600 K": [2.7, 2.7, 2.7, 2.8], "900 K": [2.7, 2.7, 2.7, 2.7]}, "highest_power_factor_over_relaxation_time_1e10_W_per_m_K2_s": {"300 K": 11, "600 K": 22, "900 K": 28}, "doping_at_that_power_factor_per_cm3": {"300 K": 3e+20, "600 K": 7e+20, "900 K": 1e+21}, "seebeck_coefficient_at_that_power_factor_microvolt_per_K": {"300 K": 146, "600 K": 167, "900 K": 182}, "gap_of_these_bands_eV": 3.28}, "structure": {"cell": {"a": 10.191}, "sites": [["Bi", "24f", 0.0165, 0.1762, 0.6813], ["Ge", "2a", 0, 0, 0], ["O", "8c", 0.1004, 0.1004, 0.1004], ["O", "8c", 0.3049, 0.3049, 0.3049], ["O", "24f", 0.0127, 0.3663, 0.2514]], "relaxed_in": "r²SCAN", "starting_structure": "a measured one from the Crystallography Open Database"}, "ground_state": {"method": "r²SCAN", "program": "dft", "energy_above_hull_meV_per_atom": 0, "magnetic_order": "none"}, "notes_on_the_results": {"notes": ["The bands are r²SCAN's, corrected by a fit to HSE06's own levels at 33 k-points. Near the edges the fit misses a point that is left out of it by about 6 meV, on average.", "The bands have a gap of 3.28 eV, against a gap of 2.62 eV in r²SCAN with spin–orbit coupling.", "Within 0.3 eV of their top, the valence bands have maxima at Γ (one valley, shared by 3 bands) and at a point near k = (0.2, 0, 0) (one valley, 0.22 eV lower). Here k is in the reciprocal axes of the conventional cell. Valleys with a barrier of under 15 meV between them count as one.", "The highest power factor is sought among the dopings of 10¹⁷ to 10²¹ per cm³ that give the coefficient the carriers' own sign, and leave the Fermi level within 0.5 eV of the gap. At 900 K it is still rising at one of those limits.", "The remaining notes are on the crystal's structure and ground state.", "The ground state's band edges weren't searched for again with spin–orbit coupling, so its gap with that may be too wide.", "Without spin–orbit coupling, a wide gap in r²SCAN of an oxide of Bi is typically within about 10% of the measured edge of absorption."], "on_the_method": {"known_error": "In our only tests with gaps over 1 eV in r²SCAN, on three oxides and TiCoSb, whose gaps reach 2.2 eV, it fell short of all 14 measured coefficients, typically by a third."}}, "run_times": {"this_property": ["r²SCAN+SOC single point with band energies, 5 runs (33 atoms, 3×3×3 k-mesh): from 28 s (bands at 3 k-points) to 3.0 min (bands at 38 k-points) on 16 vCPUs (AMD EPYC), summing to 6.8 min.", "Gaussian-process model of a hybrid's correction to the bands, 3 runs: 1 s each on 4 vCPUs (AMD EPYC), summing to 3 s.", "HSE06+SOC single point with band energies, 5 runs (33 atoms, 2×2×2 k-mesh, bands at 6 k-points, light settings): 4.4 to 5.8 min each on 32 vCPUs (AMD EPYC), summing to 27 min.", "BoltzTraP2, band interpolation and Boltzmann transport (33 atoms, 36 bands, 55 irreducible k-points): 6 s on 4 vCPUs (AMD EPYC).", "BoltzTraP2, band interpolation and search for valleys (33 atoms, 36 bands, 55 irreducible k-points): 3 s on 4 vCPUs (AMD EPYC).", "Together these used 16 vCPU-hours."]}}